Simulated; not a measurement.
{"formula": "KBr", "space_group": "Fm-3m", "property": "an insulator's gap by self-consistent GW, the same whatever the starting functional", "method": {"name": "QSGW, starting from the crystal as relaxed in r²SCAN+rVV10", "program": "VASP 6.6.1; our DFT code", "as_run": ["QSGW, by VASP on top of our DFT code's G₀W₀, on the structure that r²SCAN+rVV10 relaxed in our DFT code, without spin–orbit coupling or phonons. Starting from HSE06, the levels and orbitals are iterated in both G and the screening."], "by_quantity": ["band gap, least direct gap: QSGW"], "in_general": "Quasiparticle self-consistent GW iterates the levels and orbitals until they reproduce themselves, so it doesn't depend on the starting functional. Its screening lacks the attraction between electrons and holes and is too weak, so its gaps were 0.55 eV wider than measured ones on average over 154 crystals (Großmann and colleagues, 2025). Spin–orbit coupling and phonons, which both narrow gaps, are left out. Our DFT code calculates the first step and VASP the further cycles. Our own scripts extrapolate the first step in plane waves and k-points, add the cycles' change, corrected for their coarse mesh, and interpolate onto denser bands."}, "notes": ["QSGW, by VASP on top of our DFT code's G₀W₀, on the structure that r²SCAN+rVV10 relaxed in our DFT code, without spin–orbit coupling or phonons. Starting from HSE06, the levels and orbitals are iterated in both G and the screening."], "values": {"band_gap_by_QSGW_in_eV": 8.6, "least_direct_gap_by_QSGW_in_eV": 8.6}, "structure": {"cell": {"a": 6.54}, "sites": [["K", "4a", 0, 0, 0], ["Br", "4b", 0.5, 0.5, 0.5]], "relaxed_in": "r²SCAN+rVV10", "starting_structure": "a measured one from the Crystallography Open Database"}, "notes_on_the_results": {"notes": ["Band gap by QSGW: 8.60 eV, direct, at Γ.", "Between the two edge states HSE06 gives a gap of 5.68 eV, one step of GW from it gives 7.71 and QSGW gives 8.60."], "on_the_method": {"caveats": ["The numerical error is about ±0.11 eV, its largest part from the cycles' k-mesh."], "uncertainty_of_the_calculation": {"band gap": "0.11 eV"}}}, "run_times": {"this_calculation": ["Our DFT code, G₀W₀@HSE06 quasiparticle energies with their ground state, 2 runs (2 atoms, 167 bands, 100 eV screening cutoff): 14 s (3×3×3 k-mesh) and 23 s (4×4×4 k-mesh) on 4 vCPUs (Intel Xeon).", "Our DFT code, G₀W₀@r²SCAN quasiparticle energies with their ground state, 4 runs (2 atoms, 2×2×2 k-mesh): from 2 s (167 bands, 100 eV screening cutoff) to 1.8 min (1,283 bands, 400 eV screening cutoff) on 4 vCPUs (Intel Xeon), summing to 2.4 min.", "Our DFT code, r²SCAN+rVV10 single point with band energies (2 atoms, 5×5×5 k-mesh, bands at 7 k-points): 2 s on 4 vCPUs (Intel Xeon)."]}}